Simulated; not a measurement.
{"formula": "WFeSn", "space_group": "F-43m", "property": "refractive index and optical absorption", "method": {"name": "r²SCAN by independent particles, moved to HSE06's gap, without excitons, local fields, phonons or spin–orbit coupling", "program": "dft", "known_error": "In our tests on 54 crystals with direct gaps over 1.2 eV, it missed the refractive index measured below the gap by 3% on average, while Abbe numbers were about a quarter too high, and absorption near the edge was often only half the measured."}, "notes": ["If p, d or f levels of W form a band edge, spin–orbit coupling mixes them, which can brighten a weak or forbidden transition, though not one that parity forbids.", "The onsets share the error of HSE06's gap. In our tests on eight compounds of Cr, Fe, Co or Ni without moments, HSE06's gap was always wider than the measured one, by 0.5 to 2.3 eV, about as much as it lay above plain r²SCAN's.", "The remaining notes are on the crystal's structure and ground state.", "In an intermetallic compound, boride, carbide or silicide of a transition metal, the gap in r²SCAN can be too wide as well as too narrow."], "caution": "Some of these results are doubtful; see the notes after them.", "structure": {"cell": {"a": 5.844}, "sites": [["W", "4a", 0, 0, 0], ["Fe", "4c", 0.25, 0.25, 0.25], ["Sn", "4b", 0.5, 0.5, 0.5]], "relaxed_in": "r²SCAN", "starting_structure": "a calculated one from the Open Quantum Materials Database"}, "values": {"refractive_index_at_long_wavelengths": 4.9, "electronic_permittivity": 24.0, "refractive_index_at_589_nm": 9.25, "abbe_number": null, "onset_of_direct_absorption_at_1_per_μm_eV": 1.71, "onset_above_band_gap_eV": 0.83, "onset_of_direct_absorption_at_10_per_μm_eV": 1.97, "direct_absorption_at_589_nm_per_μm": 20, "efficiency_of_an_ideal_solar_cell_0.5_μm_thick_by_direct_absorption_percent": 11.6}, "ground_state": {"method": "r²SCAN", "program": "dft", "energy_above_hull_meV_per_atom": 326, "magnetic_order": "none"}, "notes_on_the_results": {"notes": ["Every transition is moved up by 0.52 eV, which makes the least direct gap 1.67 eV, as in HSE06. The band gap in HSE06 is 0.87 eV, and without phonons nothing is absorbed between the two.", "The transition across r²SCAN's least direct gap, at X, is weak: its Kane energy 2|p|²/m is 0.84 eV, as a mean over polarisations. The first transition at that point whose mean Kane energy is 1 eV or more lies 0.16 eV higher.", "Up to 9 eV, the mean ε₂, smoothed by 0.1 eV, has peaks of 79 at 2.3 eV and 13 at 6.5 eV.", "Light of 589 nm lies above the direct gap, so the index there is the real part of a complex one, which we haven't tested and which can change fast with the wavelength. The index doesn't rise from 656 nm to 486, where it is 7.19 and 4.30, so it has no Abbe number.", "Sunlight (AM1.5G) offers 52.1 mA/cm² above the band gap of 0.87 eV, of which a film 500 nm thick on a mirror, with no reflection at its front, absorbs 22.2 by direct transitions. With only the radiative loss of a perfect absorber with that gap, a film's efficiency would be 11.6%. With so indirect a gap a real film also absorbs with a phonon's help, as silicon does, and could be far more efficient.", "Spin–orbit coupling, which is left out, narrows the least direct gap by 0.27 eV, and may move the onsets by as much. A solar cell's efficiency could be far from this one."]}, "run_times": {"this_property": ["HSE06 single point with band energies (3 atoms, 7×7×7 k-mesh, bands at 4 k-points): 12 s on 16 vCPUs (AMD EPYC).", "r²SCAN single point with independent-particle optics (3 atoms, 9×9×9 k-mesh, 43 bands, k·p interpolation between the k-points): 17 s on 4 vCPUs (Intel Xeon).", "r²SCAN single point with independent-particle optics (3 atoms, 9×9×9 k-mesh, 1 k-point for the optics, 15 empty bands): 7 s on 4 vCPUs (Intel Xeon).", "Together these used 4.8 vCPU-minutes."]}}